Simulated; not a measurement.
{"formula": "Na3MnH8", "space_group": "I-42m", "property": "band gap under pressure", "method": {"name": "r²SCAN, from cells of slightly less and more volume with the shape and atoms relaxed, at 0 K", "program": "dft", "known_error": "In our tests of r²SCAN on nine mostly stiff crystals without moments, the gap's dE/d ln V was on average 1.0 eV from the measured one and its dE/dP 7 meV per GPa, though a soft crystal's error per GPa can be many times that."}, "notes": ["The remaining notes are on the crystal's structure and ground state.", "The gap in r²SCAN is typically 20 to 30% too narrow, by our tests."], "structure": {"cell": {"a": 5.432, "c": 7.126}, "sites": [["Na", "2a", 0, 0, 0], ["Na", "4d", 0, 0.5, 0.25], ["Mn", "2b", 0, 0, 0.5], ["H", "8i", 0.1134, 0.1134, 0.3217], ["H", "8i", 0.202, 0.202, 0.551]], "relaxed_in": "r²SCAN", "starting_structure": "a guess, made by putting other elements into another crystal's structure, and relaxing or resizing it with learned potentials"}, "values": {"gap_slope_with_pressure_meV_per_GPa": 38.7, "gap_slope_with_log_volume_eV": -1.5, "least_direct_gap_slope_with_log_volume_eV": -2.13, "hydrostatic_bulk_modulus_GPa": 38.8}, "ground_state": {"method": "r²SCAN", "program": "dft", "energy_above_hull_meV_per_atom": 4, "band_gap_eV": 1.82, "magnetic_order": "none"}, "notes_on_the_results": {"notes": ["With 2% less and more volume (steps of 0.02 in ln V), and the shape and atoms relaxed, the pressure changes by +0.81 and −0.74 GPa, which is a bulk modulus of 38.8 GPa. Each 1% of volume changes a by 0.28% and c by 0.45%.", "The r²SCAN gap changes by +30 meV when squeezed and by −30 meV when stretched, so dE/d ln V is −1.50 eV and dE/dP is 38.7 meV per GPa.", "The least direct gap changes by +43 meV when squeezed and by −42 meV when stretched, so its dE/d ln V is −2.13 eV and its dE/dP is 54.8 meV per GPa.", "The remaining notes are on the crystal's structure and ground state.", "The crystal's relaxation began in space group C2 with 12 atoms in the primitive cell, and ended within 0.03 Å of the higher symmetry of space group I-42m."]}, "run_times": {"this_property": ["r²SCAN relaxation in a fixed cell, 7 runs (12 atoms, 7×7×7 k-mesh): from 8 s (1 step) to 20 s (4 steps) on 16 vCPUs (Intel Xeon), summing to 92 s.", "r²SCAN single point with band energies, 3 runs (12 atoms, bands at 79 k-points): from 7 s (105 k-points) to 7 s (100 k-points) on 4 vCPUs (Intel Xeon), summing to 21 s.", "Together these used 26 vCPU-minutes."]}}